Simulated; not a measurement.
{"formula": "Rb2Cu2Cl5", "space_group": "Ima2", "property": "orbital make-up of the electronic states", "method": {"name": "r²SCAN+U+rVV10 (U = 3 eV on Cu), with Löwdin's projections of the states", "program": "our DFT code", "known_error": "In our tests on eleven compounds of Cr to Ni, VASP's U, which acts on other orbitals than our DFT code's, gave the d states 1 to 9 points more of the valence edge, in one made the lowest empty state another band's, and moved the d states' centre up by up to 0.4 eV and the anion's p down by up to 0.6 in the five where those were compared, while another choice of orbitals often changes a share by 10 to 60% of itself."}, "notes": ["Our DFT code projects the states on free atoms' orbitals, made orthogonal by Löwdin's method, and our own script averages over energy, so counts and shares are approximate.", "A shell's centre is the mean energy of the middle 80% of its filled states, over all its element's atoms, and its marks are the means around their 10% and 90% points. Its count includes its share of the bonds, so a formally empty shell has one too.", "Energies are from the Fermi level, and states are counted down to −12 eV, or −17 for Rb 4p and Cl 3p. A shell may have gaps between its marks, so its centre is a mean and needn't be a level. Weight in a distant band can pull a mark far out, and the centre too.", "The U lowers the filled states of the shell that it acts on and raises the empty ones, so these figures depend on its size.", "Densities of states are of both spins, and are converged to about 5%, except beside narrow peaks and in dips. Those at the Fermi level are averaged over about 0.1 eV, so beside a steep edge they take in its tail.", "The empty d shell of Rb isn't projected on, though those of Ca, Sr and Ba are. So the other atoms' figures take in part of that weight, and can read up to about a fifth higher than they would beside one of those three.", "The rest of the states lies in shells that aren't named, such as most elements' outer s, or in no orbital, as between the atoms. Most metals' empty p shells aren't projected on, so their neighbours' counts and shares take in part of that weight.", "These states are calculated without spin–orbit coupling, which would split Rb 4p.", "The remaining notes are on the crystal's structure and ground state.", "r²SCAN+U+rVV10 can choose the wrong magnetic order, or give one to a crystal that really has none."], "caution": "The crystal's structure or ground state is in some doubt; see the notes after the results.", "values": {"filled_shells": {"Rb 4p": {"electrons_per_atom": 6.0, "centre_eV": -9.82, "lower_mark_eV": -9.9, "upper_mark_eV": -9.7}, "Cu 3d": {"electrons_per_atom": 9.6, "centre_eV": -2.85, "lower_mark_eV": -4.5, "upper_mark_eV": -1.4}, "Cl 3p": {"electrons_per_atom": 5.6, "centre_eV": -2.94, "lower_mark_eV": -4.8, "upper_mark_eV": -1.5}}, "states_at_the_fermi_level_per_eV_per_atom": 0.26, "mean_states_per_eV_per_atom_in_ranges_from_the_fermi_level": {"−1.5 to 0 eV": 0.35, "−0.3 to 0 eV": 0.21, "0 to 0.3 eV": 0.27, "0 to 1.5 eV": 0.073}, "shares_at_the_fermi_level_percent": {"Cu 3d": 58, "Cl 3p": 38, "the rest": 4}, "states_at_the_fermi_level_per_eV_per_atom_of_its_element": {"Cu 3d": 0.69, "Cl 3p": 0.18}}, "structure": {"cell": {"a": 21.221, "b": 6.634, "c": 6.662}, "sites": [["Rb", "8c", 0.1101, 0.0016, 0], ["Cu", "4a", 0, 0, 0.5007], ["Cu", "4b", 0.25, 0.5813, 0.9631], ["Cl", "4b", 0.25, 0.6012, 0.6103], ["Cl", "8c", 0.0001, 0.7497, 0.7505], ["Cl", "8c", 0.1484, 0.007, 0.5103]], "relaxed_in": "r²SCAN+U+rVV10 (U = 3 eV on Cu)", "starting_structure": "a calculated one from the Alexandria database"}, "ground_state": {"method": "r²SCAN+U+rVV10", "program": "our DFT code", "energy_above_hull_meV_per_atom": 18, "magnetic_order": "ferromagnetic", "kind_of_order_is_decided_in_this_method": false}, "notes_on_the_results": {"notes": ["Within 1.5 eV of the Fermi level the density of states, per eV and atom and averaged over about 0.1 eV, is highest (1.21) at the lower end of that range. Within 1.5 eV of the Fermi level it is lowest (0.000) at the upper end of that range.", "The remaining notes are on the crystal's structure and ground state.", "The magnetic order is undecided, since the lowest states are too close to rank with confidence.", "The electrons with a U may settle in several states, and this is the lowest that a search found in this cell.", "The crystal comes out as a metal with its U, which suits insulators: a U favours moments, and an order of charges or orbitals that would open a gap can be missed."]}, "run_times": {"this_property": ["Our DFT code, r²SCAN+U+rVV10 single point with density of states (18 atoms, 6×6×6 k-mesh, 11×11×11 k-mesh for the density of states, spin-polarised): 13 min on 16 vCPUs (Intel Xeon)."]}}